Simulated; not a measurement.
{"formula": "Sc2Co3Pd", "space_group": "P6_3/mmc", "property": "plasma frequency and Fermi velocity", "method": {"name": "r²SCAN", "program": "The DFT code and BoltzTraP2 26.3.1", "known_error": "In our tests on 28 metals, its plasma frequencies missed the measured ones by 13% in the median and were mostly too high, most of all in the magnets Fe and FeSn, at 1.7 and 2.6 times the measured."}, "notes": ["BoltzTraP2 interpolated the bands from 600 irreducible k-points. The sums over the Fermi surface are at 300 K, without spin–orbit coupling. The plasma frequency is Drude's, unscreened. All electrons are taken to have one mean free path λ, which isn't calculated. Correlations that make electrons heavier are left out.", "These are the figures of the magnetic order that is given, and can change much with that order.", "The remaining notes are on the crystal's structure and ground state.", "r²SCAN puts the magnetic metals Cr, Fe and Co too low in energy beside many of their compounds, so one that has been made can seem unstable, most of all where that element is among its competing phases.", "r²SCAN can give a metal moments that are too large, or that the real one lacks, and can choose the wrong order."], "structure": {"cell": {"a": 4.812, "c": 8.795}, "sites": [["Sc", "4f", "1/3", "2/3", 0.0782], ["Co", "6h", 0.8301, 0.6602, 0.25], ["Pd", "2a", 0, 0, 0]], "relaxed_in": "r²SCAN", "starting_structure": "a calculated one from the Alexandria database"}, "values": {"plasma_frequency_eV": 3.03, "rms_fermi_velocity_1e5_m_per_s": 3.46, "resistivity_times_mean_free_path_1e-16_ohm_m2": 21.6, "lowest_plasma_frequency_eV": 2.92, "highest_plasma_frequency_eV": 3.08, "resistivity_times_mean_free_path_along_best_axis_1e-16_ohm_m2": 20.2, "resistivity_times_mean_free_path_along_worst_axis_1e-16_ohm_m2": 22.3, "spin_polarisation_of_current_percent": 33}, "ground_state": {"method": "r²SCAN", "program": "dft", "energy_above_hull_meV_per_atom": 32, "magnetic_order": "ferromagnetic"}, "notes_on_the_results": {"notes": ["The plasma frequency is 3.08 eV in the ab plane and 2.92 along c, with a root mean square of 3.03.", "The resistivity times λ is 22.3 × 10⁻¹⁶ Ω m² in the ab plane and 20.2 along c, with a harmonic mean of 21.6.", "The mean plasma frequency is 2.47 eV for the majority spin and 1.76 eV for the minority spin, which add in squares. In these sums the two spins have 0.15 and 0.29 states per eV and atom, with root-mean-square velocities of 4.83 and 2.47 × 10⁵ m/s. With one relaxation time, the current's spin polarisation is 33%, in favour of the majority spin."]}, "run_times": {"this_property": ["r²SCAN single point with band energies, 8 runs (12 atoms, 600 k-points, spin-polarised): from 25 s (bands at 120 k-points) to 1.9 min (bands at 320 k-points) on 16 vCPUs (Intel Xeon), summing to 7.2 min.", "BoltzTraP2, band interpolation and Boltzmann transport, 4 runs (12 atoms): from 7 s (16 bands, 56 irreducible k-points) to 9 s (17 bands, 600 irreducible k-points) on 4 vCPUs (Intel Xeon), summing to 30 s.", "Together these used 1.9 vCPU-hours."]}}